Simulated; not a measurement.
{"formula": "C7H8O5", "space_group": "C2/c", "property": "orbital make-up of the electronic states", "method": {"name": "r²SCAN+rVV10, with Löwdin's projections of the states", "program": "our DFT code", "known_error": "In our tests on 61 crystals, our DFT code and VASP agreed within 0.05 eV on a centre and 1 point on a share nine times in ten, but another choice of orbitals often changes a share by 10 to 60% of itself, and typically moves a centre by 0.1 eV, or by 0.3 for an early metal's d and 0.7 for a metal's p."}, "notes": ["Our DFT code projects the states on free atoms' orbitals, made orthogonal by Löwdin's method, and our own script averages over energy, so counts and shares are approximate.", "A shell's centre is the mean energy of the middle 80% of its filled states, over all its element's atoms, and its marks are the means around their 10% and 90% points. Its count includes its share of the bonds, so a formally empty shell has one too.", "What a shell has below the lowest energy that is counted, as in the 2s bands of N, O and F, is left out, so its count can be short.", "Energies are from the valence-band top, and states are counted down to −12 eV. A shell may have gaps between its marks, so its centre is a mean and needn't be a level. Weight in a distant band can pull a mark far out, and the centre too.", "The shares of the highest filled and the lowest empty state are means over any states that are degenerate with them. Those within 0.3 eV can differ, since a flatter band nearby can outweigh that state.", "The rest of the states lies in shells that aren't named, such as most elements' outer s, or in no orbital, as between the atoms.", "The remaining notes are on the crystal's structure and ground state.", "In a crystal of molecules, the gap in r²SCAN+rVV10 was typically 35 to 45% narrower than by G₀W₀ in our tests."], "values": {"filled_shells": {"C 2p": {"electrons_per_atom": 2.5, "centre_eV": -5.27, "lower_mark_eV": -9.0, "upper_mark_eV": -2.2}, "H 1s": {"electrons_per_atom": 0.7, "centre_eV": -5.02, "lower_mark_eV": -9.3, "upper_mark_eV": -2.4}, "O 2p": {"electrons_per_atom": 4.5, "centre_eV": -3.67, "lower_mark_eV": -7.6, "upper_mark_eV": -0.7}}, "shares_within_0.3_eV_of_the_valence_band_top_percent": {"O 2p": 69, "C 2p": 24, "H 1s": 2, "the rest": 4}, "shares_within_0.3_eV_of_the_conduction_band_bottom_percent": {"C 2p": 55, "O 2p": 30, "H 1s": 10, "the rest": 5}, "shares_of_the_highest_filled_state_percent": {"O 2p": 69, "C 2p": 27, "H 1s": 2, "the rest": 3}, "shares_of_the_lowest_empty_state_percent": {"C 2p": 53, "O 2p": 30, "H 1s": 12, "the rest": 5}}, "structure": {"cell": {"a": 6.228, "b": 15.521, "c": 7.539, "beta": 108.72}, "sites": [["C", "4e", 0, 0.0728, 0.25], ["C", "8f", 0.1003, 0.2066, 0.7096], ["C", "8f", 0.2065, 0.0253, 0.2373], ["C", "8f", 0.2378, 0.127, 0.7757], ["H", "8f", 0.0353, 0.2083, 0.5569], ["H", "8f", 0.2053, 0.2631, 0.7606], ["H", "8f", 0.1687, 0.4779, 0.6225], ["H", "8f", 0.2211, 0.4379, 0.8528], ["O", "4e", 0, 0.1509, 0.25], ["O", "8f", 0.105, 0.3799, 0.0806], ["O", "8f", 0.1503, 0.0593, 0.6607]], "relaxed_in": "r²SCAN+rVV10", "starting_structure": "a measured one from the Crystallography Open Database"}, "ground_state": {"method": "r²SCAN+rVV10", "program": "our DFT code", "energy_above_hull_meV_per_atom": 232, "magnetic_order": "none"}, "notes_on_the_results": {"notes": ["The remaining notes are on the crystal's structure and ground state.", "Its volume ends 7% smaller than in the measured structure from which it began. The calculation leaves out thermal and zero-point expansion."]}, "run_times": {"this_property": ["Our DFT code, r²SCAN+rVV10 single point with density of states (40 atoms, 100 k-points, 800-point k-mesh for the density of states): 54 s on 16 vCPUs (AMD EPYC)."]}}